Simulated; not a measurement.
{"formula": "Rb2KPdO2", "space_group": "Pnnm", "property": "altermagnetism and spin splitting", "method": {"name": "r²SCAN+rVV10", "program": "dft", "known_error": "Its classing of a given order agreed with a second analysis for all 137 antiferromagnets in our tests, so it is as sure as the calculated order and structure."}, "notes": ["These values belong to the calculated collinear order, which may well not be the real one, and another order would have others.", "The remaining notes are on the crystal's structure and ground state.", "Without a U, the gap in r²SCAN+rVV10 of a compound with moments on an open d shell can be several times too narrow.", "r²SCAN+rVV10 can choose the wrong magnetic order, or give one to a crystal that really has none."], "caution": "The crystal's structure or ground state is in some doubt; see the notes after the results.", "structure": {"cell": {"a": 5.994, "b": 10.816, "c": 4.311}, "sites": [["Rb", "4g", 0.3793, 0.2393, 0], ["K", "2a", 0, 0, 0], ["Pd", "2c", 0, 0.5, 0], ["O", "4g", 0.2644, 0.6045, 0]], "relaxed_in": "r²SCAN+rVV10", "starting_structure": "a calculated one from the Alexandria database"}, "values": {"is_altermagnet": false, "largest_spin_moment_within_a_sphere_μB": 0.46, "best_other_order_less_best_altermagnet_meV_per_magnetic_atom": -2.1}, "ground_state": {"method": "r²SCAN+rVV10", "program": "dft", "energy_above_hull_meV_per_atom": 85, "magnetic_order": "antiferromagnetic"}, "notes_on_the_results": {"notes": ["In the calculated order, spins are opposed in all of the Pd–Pd pairs at 4.31 Å and in all at 5.99 Å. The real crystal's pattern can be another.", "It isn't an altermagnet, since a translation takes one spin's atoms to the other's, which makes the two spins' bands the same at every k-point. Of the orders that were searched, the best altermagnet lies 2.1 meV per Pd higher. That compares the best order of each sort on the structure and k-points of the search's rougher runs, and so leaves out what each gains by relaxing.", "The remaining notes are on the crystal's structure and ground state.", "A non-collinear magnetic order, of which none was calculated, is likely to be lower."]}}